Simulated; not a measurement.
{"formula": "GdBiO3", "space_group": "R-3", "property": "magnetic ordering temperature, exchange couplings and magnons", "method": {"name": "r²SCAN fit to collinear orders' energies, with a classical Monte Carlo", "program": "The DFT code and UppASD 6.0.2", "known_error": "Our tests had too few crystals with such spins to give its error."}, "notes": ["The couplings are from the energies of collinear orders, with the relaxed crystal held. 13 runs were made, in cells of up to 20 atoms. The k-meshes have 32 to 64 points.", "The magnons are from linear spin-wave theory without anisotropy.", "The Curie–Weiss temperature is much rougher than an ordering temperature, and can have the wrong sign where couplings compete.", "A coupling's neighbours are the number of such pairs that an atom of its first site has, on average.", "With the same couplings, quantum spins S would have mean-field and Curie–Weiss temperatures (S + 1)/S times as large as these classical ones.", "The model leaves out the spins' dipolar energy, which matters where they order at a few kelvin.", "The values leave out spin–orbit coupling.", "The remaining notes are on the crystal's structure and ground state.", "With spin–orbit coupling a gap in r²SCAN is usually too narrow, so it needn't be nearer the real one than the gap without.", "r²SCAN can choose the wrong magnetic order, or give one to a crystal that really has none."], "structure": {"cell": {"a": 6.103, "c": 14.778}, "sites": [["Gd", "6c", 0, 0, 0.1365], ["Bi", "6c", 0, 0, 0.3562], ["O", "18f", 0.0405, 0.2867, 0.7454]], "relaxed_in": "r²SCAN", "starting_structure": "a calculated one from the Alexandria database"}, "values": {"neel_temperature_K": 5.6, "mean_field_temperature_K": 12, "curie_weiss_temperature_K": -11, "model_keeps_the_order": true, "magnon_bandwidth_meV": 0.86, "fastest_magnon_speed_km_per_s": 0.32, "slowest_magnon_speed_km_per_s": 0.08, "mean_spins_with_what_they_induce_μB": {"Gd": 7.0}, "chief_couplings": [{"pair": "Gd–Gd", "distance_Å": 3.63, "neighbours": 3, "spins": "opposed", "J_meV": -0.97}, {"pair": "Gd–Gd", "distance_Å": 4.03, "neighbours": 1, "spins": "opposed", "J_meV": 0.02}, {"pair": "Gd–Gd", "distance_Å": 6.06, "neighbours": 6, "spins": "parallel", "J_meV": 0.01}, {"pair": "Gd–Gd", "distance_Å": 6.1, "neighbours": 6, "spins": "parallel", "J_meV": 0.0}, {"pair": "Gd–Gd", "distance_Å": 6.8, "neighbours": 3, "spins": "opposed", "J_meV": -0.01}, {"pair": "Gd–Gd", "distance_Å": 7.1, "neighbours": 3, "spins": "opposed", "J_meV": 0.0}]}, "ground_state": {"method": "r²SCAN", "program": "dft", "energy_above_hull_meV_per_atom": 81, "magnetic_order": "antiferromagnetic"}, "notes_on_the_results": {"notes": ["They are fitted to E = −Σ J e·e over pairs of unit vectors, so a positive J favours parallel spins. There are 6 couplings, out to 7.1 Å, which take in those of longer bonds. The fit misses the energies by 0.00 meV per spin, where those energies span 3.0 meV per spin.", "All of one atom's couplings add up to: Gd +2.99 meV. In such a sum each counts as positive where it favours this order. In the model, parallel spins lie 2.9 meV per spin above this order, with the structure held.", "In the model this order is stable against every small turn, so no spiral, canting or other order lies lower.", "The remaining notes are on the crystal's structure and ground state.", "Without spin–orbit coupling, a wide gap in r²SCAN of an oxide of Bi is typically within about 10% of the measured edge of absorption."]}, "run_times": {"this_property": ["r²SCAN single point, 6 runs (spin-polarised): from 9 s (10 atoms, 4×4×4 k-mesh) to 22 s (20 atoms, 32 k-points) on 4 vCPUs (AMD EPYC), summing to 81 s.", "r²SCAN single point, 7 runs (20 atoms, spin-polarised): from 9 s (32 k-points) to 19 s (36 k-points) on 16 vCPUs (AMD EPYC), summing to 91 s.", "UppASD, classical Heisenberg Monte Carlo temperature scan with the model's ground state and spin waves (2 spins and 22 couplings per cell, supercells of some thousands of spins): 26 s on 16 vCPUs (Intel Xeon).", "Together these used 37 vCPU-minutes."]}}